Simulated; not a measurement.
{"series": "Core levels after adsorption of GaMe3 on amorphous Al₂O₃", "what_changes": "how the surface is ended", "about": "These values are gathered from the members' own records, and the series may have further members that aren't given here. A pair of members is compared in the methods that have both. The methods disagree on it if two put it in opposite orders, each by more than any stated margin, and it's otherwise too close to tell if one is within that margin. Signs are counted likewise. A percentage is null where the mean size is within the margin. Agreement between methods doesn't show that they're right.", "quantities": [{"quantity": "Ga 2p3/2 binding energy from the clean face's vacuum level, in eV", "methods_and_checks": ["Plane-wave PAW DFT in VASP 6.6.1, as the difference of total energies with and without a core hole, corrected on a surface for the hole's periodic images. Each functional takes the same structure, which r²SCAN+rVV10 in our DFT code relaxed, mostly from a learned potential's proposal. Each element's binding energies are tied to one measured line, so the functionals' agreement on their size shows little, and it's their changes between members that test them. The runs have a frozen core, and on our test molecules r²SCAN's 2p shifts of Al, Si, P and S were on average 6 to 7% larger than all-electron PySCF's, by up to 0.6 eV, and some metals' were off by as large a share or more. A small shift whose initial- and final-state parts nearly cancel can be off by a larger one. A member with unlike atoms of an element gives the sort that its note names. Unless the quantity names an element, that atom can be of another element from one member to the next, as the one that binds comes first. Outside metals each face has its own zero, its vacuum level, so a change of binding energy between faces includes that of their potentials, and spectra wouldn't show it as it stands. Members can differ in their site and coverage, and their own records have the known errors."], "members": [{"member": "bare amorphous Al₂O₃", "note": "2p3/2 of Ga in GaMe3, bonded to 2 C, and to O of the surface; its own record has a doubt; its sort is unchecked against measurements", "r²SCAN": 1123.28, "HSE06": 1123.33, "PBEsol": 1123.12}, {"member": "amorphous Al₂O₃ with 7.2 F per nm²", "note": "2p3/2 of Ga in GaMe3, bonded to 3 C, and to O of the surface; its sort is unchecked against measurements", "r²SCAN": 1124.06, "HSE06": 1124.12, "PBEsol": 1123.87}, {"member": "amorphous Al₂O₃ with 7.2 OH per nm²", "note": "2p3/2 of Ga in GaMe3, bonded to 3 C, and to O of the surface; its sort is unchecked against measurements", "r²SCAN": 1120.95, "HSE06": 1120.95, "PBEsol": 1120.83}], "agreement": {"margin": 0.1, "all methods": {"on_each_member's_sign": {"agree": 3, "disagree": 0}, "on_each_pair's_order": {"agree": 3, "disagree": 0}}, "HSE06 against r²SCAN": {"on_each_member's_sign": {"agree": 3, "disagree": 0}, "on_each_pair's_order": {"agree": 3, "disagree": 0}, "mean_difference": 0.0367, "mean_absolute_difference_as_percent_of_the_mean_size": 0.0, "mean_absolute_difference_in_changes_between_members_as_percent_of_their_mean_size": 1.9}, "PBEsol against r²SCAN": {"on_each_member's_sign": {"agree": 3, "disagree": 0}, "on_each_pair's_order": {"agree": 3, "disagree": 0}, "mean_difference": -0.157, "mean_absolute_difference_as_percent_of_the_mean_size": 0.0, "mean_absolute_difference_in_changes_between_members_as_percent_of_their_mean_size": 2.3}}}, {"quantity": "shift from free GaMe3's Ga bonded to 3 C, in eV", "methods_and_checks": ["Plane-wave PAW DFT in VASP 6.6.1, as the difference of total energies with and without a core hole, corrected on a surface for the hole's periodic images. Each functional takes the same structure, which r²SCAN+rVV10 in our DFT code relaxed, mostly from a learned potential's proposal. Each element's binding energies are tied to one measured line, so the functionals' agreement on their size shows little, and it's their changes between members that test them. The runs have a frozen core, and on our test molecules r²SCAN's 2p shifts of Al, Si, P and S were on average 6 to 7% larger than all-electron PySCF's, by up to 0.6 eV, and some metals' were off by as large a share or more. A small shift whose initial- and final-state parts nearly cancel can be off by a larger one. A member with unlike atoms of an element gives the sort that its note names. Unless the quantity names an element, that atom can be of another element from one member to the next, as the one that binds comes first. Outside metals each face has its own zero, its vacuum level, so a change of binding energy between faces includes that of their potentials, and spectra wouldn't show it as it stands. Members can differ in their site and coverage, and their own records have the known errors."], "members": [{"member": "bare amorphous Al₂O₃", "note": "2p3/2 of Ga in GaMe3, bonded to 2 C, and to O of the surface; counted from free GaMe3's Ga bonded to 3 C; its own record has a doubt; its sort is unchecked against measurements", "r²SCAN": 0.12, "HSE06": 0.18, "PBEsol": 0.04}, {"member": "amorphous Al₂O₃ with 7.2 F per nm²", "note": "2p3/2 of Ga in GaMe3, bonded to 3 C, and to O of the surface; counted from free GaMe3's Ga bonded to 3 C; its sort is unchecked against measurements", "r²SCAN": 0.9, "HSE06": 0.96, "PBEsol": 0.8}, {"member": "amorphous Al₂O₃ with 7.2 OH per nm²", "note": "2p3/2 of Ga in GaMe3, bonded to 3 C, and to O of the surface; counted from free GaMe3's Ga bonded to 3 C; its sort is unchecked against measurements", "r²SCAN": -2.2, "HSE06": -2.21, "PBEsol": -2.25}], "agreement": {"margin": 0.1, "all methods": {"on_each_member's_sign": {"agree": 2, "disagree": 0, "too_close_to_tell": 1}, "on_each_pair's_order": {"agree": 3, "disagree": 0}}, "HSE06 against r²SCAN": {"on_each_member's_sign": {"agree": 3, "disagree": 0}, "on_each_pair's_order": {"agree": 3, "disagree": 0}, "mean_difference": 0.0367, "mean_absolute_difference_as_percent_of_the_mean_size": 4.0, "mean_absolute_difference_in_changes_between_members_as_percent_of_their_mean_size": 2.3}, "PBEsol against r²SCAN": {"on_each_member's_sign": {"agree": 2, "disagree": 0, "too_close_to_tell": 1}, "on_each_pair's_order": {"agree": 3, "disagree": 0}, "mean_difference": -0.0767, "mean_absolute_difference_as_percent_of_the_mean_size": 7.1, "mean_absolute_difference_in_changes_between_members_as_percent_of_their_mean_size": 1.6}}}, {"quantity": "C 1s binding energy from the clean face's vacuum level, in eV", "methods_and_checks": ["Plane-wave PAW DFT in VASP 6.6.1, as the difference of total energies with and without a core hole, corrected on a surface for the hole's periodic images. Each functional takes the same structure, which r²SCAN+rVV10 in our DFT code relaxed, mostly from a learned potential's proposal. Each element's binding energies are tied to one measured line, so the functionals' agreement on their size shows little, and it's their changes between members that test them. The runs have a frozen core, and on our test molecules r²SCAN's 2p shifts of Al, Si, P and S were on average 6 to 7% larger than all-electron PySCF's, by up to 0.6 eV, and some metals' were off by as large a share or more. A small shift whose initial- and final-state parts nearly cancel can be off by a larger one. A member with unlike atoms of an element gives the sort that its note names. Unless the quantity names an element, that atom can be of another element from one member to the next, as the one that binds comes first. Outside metals each face has its own zero, its vacuum level, so a change of binding energy between faces includes that of their potentials, and spectra wouldn't show it as it stands. Members can differ in their site and coverage, and their own records have the known errors."], "members": [{"member": "bare amorphous Al₂O₃", "note": "1s of C in GaMe3, bonded to 3 H, and to Al of the surface; its own record has a doubt; its sort is unchecked against measurements", "r²SCAN": 289.69, "HSE06": 289.75, "PBEsol": 289.74}, {"member": "amorphous Al₂O₃ with 7.2 F per nm²", "note": "1s of C in GaMe3, bonded to 3 H and Ga, and to Al of the surface; its sort is unchecked against measurements", "r²SCAN": 290.71, "HSE06": 290.77, "PBEsol": 290.74}, {"member": "amorphous Al₂O₃ with 7.2 OH per nm²", "note": "1s of C in GaMe3, bonded to 3 H and Ga; its sort is unchecked against measurements", "r²SCAN": 288.17, "HSE06": 288.18, "PBEsol": 288.23}], "agreement": {"margin": 0.1, "all methods": {"on_each_member's_sign": {"agree": 3, "disagree": 0}, "on_each_pair's_order": {"agree": 3, "disagree": 0}}, "HSE06 against r²SCAN": {"on_each_member's_sign": {"agree": 3, "disagree": 0}, "on_each_pair's_order": {"agree": 3, "disagree": 0}, "mean_difference": 0.0433, "mean_absolute_difference_as_percent_of_the_mean_size": 0.0, "mean_absolute_difference_in_changes_between_members_as_percent_of_their_mean_size": 2.0}, "PBEsol against r²SCAN": {"on_each_member's_sign": {"agree": 3, "disagree": 0}, "on_each_pair's_order": {"agree": 3, "disagree": 0}, "mean_difference": 0.0467, "mean_absolute_difference_as_percent_of_the_mean_size": 0.0, "mean_absolute_difference_in_changes_between_members_as_percent_of_their_mean_size": 1.2}}}, {"quantity": "shift from free GaMe3's C bonded to 3 H and Ga, in eV", "methods_and_checks": ["Plane-wave PAW DFT in VASP 6.6.1, as the difference of total energies with and without a core hole, corrected on a surface for the hole's periodic images. Each functional takes the same structure, which r²SCAN+rVV10 in our DFT code relaxed, mostly from a learned potential's proposal. Each element's binding energies are tied to one measured line, so the functionals' agreement on their size shows little, and it's their changes between members that test them. The runs have a frozen core, and on our test molecules r²SCAN's 2p shifts of Al, Si, P and S were on average 6 to 7% larger than all-electron PySCF's, by up to 0.6 eV, and some metals' were off by as large a share or more. A small shift whose initial- and final-state parts nearly cancel can be off by a larger one. A member with unlike atoms of an element gives the sort that its note names. Unless the quantity names an element, that atom can be of another element from one member to the next, as the one that binds comes first. Outside metals each face has its own zero, its vacuum level, so a change of binding energy between faces includes that of their potentials, and spectra wouldn't show it as it stands. Members can differ in their site and coverage, and their own records have the known errors."], "members": [{"member": "bare amorphous Al₂O₃", "note": "1s of C in GaMe3, bonded to 3 H, and to Al of the surface; counted from free GaMe3's C bonded to 3 H and Ga; its own record has a doubt; its sort is unchecked against measurements", "r²SCAN": 0.11, "HSE06": 0.15, "PBEsol": 0.06}, {"member": "amorphous Al₂O₃ with 7.2 F per nm²", "note": "1s of C in GaMe3, bonded to 3 H and Ga, and to Al of the surface; counted from free GaMe3's C bonded to 3 H and Ga; its sort is unchecked against measurements", "r²SCAN": 1.13, "HSE06": 1.17, "PBEsol": 1.07}, {"member": "amorphous Al₂O₃ with 7.2 OH per nm²", "note": "1s of C in GaMe3, bonded to 3 H and Ga; counted from free GaMe3's C bonded to 3 H and Ga; its sort is unchecked against measurements", "r²SCAN": -1.4, "HSE06": -1.41, "PBEsol": -1.44}], "agreement": {"margin": 0.1, "all methods": {"on_each_member's_sign": {"agree": 2, "disagree": 0, "too_close_to_tell": 1}, "on_each_pair's_order": {"agree": 3, "disagree": 0}}, "HSE06 against r²SCAN": {"on_each_member's_sign": {"agree": 3, "disagree": 0}, "on_each_pair's_order": {"agree": 3, "disagree": 0}, "mean_difference": 0.0233, "mean_absolute_difference_as_percent_of_the_mean_size": 3.4, "mean_absolute_difference_in_changes_between_members_as_percent_of_their_mean_size": 2.0}, "PBEsol against r²SCAN": {"on_each_member's_sign": {"agree": 2, "disagree": 0, "too_close_to_tell": 1}, "on_each_pair's_order": {"agree": 3, "disagree": 0}, "mean_difference": -0.05, "mean_absolute_difference_as_percent_of_the_mean_size": 5.7, "mean_absolute_difference_in_changes_between_members_as_percent_of_their_mean_size": 0.8}}}, {"quantity": "shift from the substrate's own line, of a surface atom that the species has changed, in eV", "methods_and_checks": ["Plane-wave PAW DFT in VASP 6.6.1, as the difference of total energies with and without a core hole, corrected on a surface for the hole's periodic images. Each functional takes the same structure, which r²SCAN+rVV10 in our DFT code relaxed, mostly from a learned potential's proposal. Each element's binding energies are tied to one measured line, so the functionals' agreement on their size shows little, and it's their changes between members that test them. The runs have a frozen core, and on our test molecules r²SCAN's 2p shifts of Al, Si, P and S were on average 6 to 7% larger than all-electron PySCF's, by up to 0.6 eV, and some metals' were off by as large a share or more. A small shift whose initial- and final-state parts nearly cancel can be off by a larger one. A member with unlike atoms of an element gives the sort that its note names. Unless the quantity names an element, that atom can be of another element from one member to the next, as the one that binds comes first. Outside metals each face has its own zero, its vacuum level, so a change of binding energy between faces includes that of their potentials, and spectra wouldn't show it as it stands. Members can differ in their site and coverage, and their own records have the known errors."], "members": [{"member": "bare amorphous Al₂O₃", "note": "1s of surface O bonded to 2 Al, and to Ga of the species; its own record has a doubt; its sort is unchecked against measurements", "r²SCAN": -0.41, "HSE06": -0.39, "PBEsol": -0.34}, {"member": "amorphous Al₂O₃ with 7.2 F per nm²", "note": "1s of surface O bonded to 3 Al, and to Ga of the species; its sort is unchecked against measurements", "r²SCAN": 0.9, "HSE06": 0.92, "PBEsol": 0.86}, {"member": "amorphous Al₂O₃ with 7.2 OH per nm²", "note": "1s of surface O bonded to H and Al, and to Ga of the species; its sort is unchecked against measurements", "r²SCAN": 1.01, "HSE06": 1.0, "PBEsol": 0.95}], "agreement": {"margin": 0.1, "all methods": {"on_each_member's_sign": {"agree": 3, "disagree": 0}, "on_each_pair's_order": {"agree": 2, "disagree": 0, "too_close_to_tell": 1}}, "HSE06 against r²SCAN": {"on_each_member's_sign": {"agree": 3, "disagree": 0}, "on_each_pair's_order": {"agree": 2, "disagree": 0, "too_close_to_tell": 1}, "mean_difference": 0.01, "mean_absolute_difference_as_percent_of_the_mean_size": 2.2, "mean_absolute_difference_in_changes_between_members_as_percent_of_their_mean_size": 2.1}, "PBEsol against r²SCAN": {"on_each_member's_sign": {"agree": 3, "disagree": 0}, "on_each_pair's_order": {"agree": 2, "disagree": 0, "too_close_to_tell": 1}, "mean_difference": -0.01, "mean_absolute_difference_as_percent_of_the_mean_size": 7.3, "mean_absolute_difference_in_changes_between_members_as_percent_of_their_mean_size": 9.2}}}]}